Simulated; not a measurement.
{"series": "A free film of a compound in the phase rutile (P4₂/mnm) with (100) faces, 6 layers of cations thick, in a 2×2 cell, at its crystal's own lattice, with 3 × (HF taken up) on each face of the cell", "what_changes": "the compound", "about": "These values are gathered from the members' own records, and the series may have further members that aren't given here. A pair of members is compared in the methods that have both. The methods disagree on it if two put it in opposite orders, each by more than any stated margin, and it's otherwise too close to tell if one is within that margin. Signs are counted likewise. A percentage is null where the mean size is within the margin. Agreement between methods doesn't show that they're right.", "quantities": [{"quantity": "the mean surface energy of its two faces, against free HF at 0 K, in J/m²", "methods_and_checks": ["Single points, in VASP unless another code is named, on r²SCAN+rVV10 structures that the learned potential PET-MAD searched, at 0 K with static nuclei. One-shot HSE06 is HSE06's energy and levels on r²SCAN+rVV10's orbitals, without self-consistency. It hasn't been checked against measurements. A search with twice the effort, from another seed, found a lower form, by over 0.02 J/m², in 3 of 34 films with an ending or moved ions that keep their phase. The largest gain was 0.09 J/m², or 8% of their mean surface energy. The records give the forms so found, but a film with no such start may have missed as much."], "members": [{"member": "TiO2", "r²SCAN+rVV10": -0.192, "r²SCAN": -0.323, "PBEsol": -0.321, "LDA": -0.379, "one-shot HSE06": -0.302}, {"member": "GeO2", "r²SCAN+rVV10": 0.037, "r²SCAN": -0.105, "PBEsol": -0.12, "LDA": -0.213, "one-shot HSE06": -0.056}], "agreement": {"margin": 0.02, "all methods": {"on_each_member's_sign": {"agree": 1, "disagree": 1}, "on_each_pair's_order": {"agree": 1, "disagree": 0}}, "r²SCAN against r²SCAN+rVV10": {"on_each_member's_sign": {"agree": 1, "disagree": 1}, "on_each_pair's_order": {"agree": 1, "disagree": 0}, "mean_difference": -0.137, "mean_absolute_difference_as_percent_of_the_mean_size": 119.2, "mean_absolute_difference_in_changes_between_members_as_percent_of_their_mean_size": 4.8}, "PBEsol against r²SCAN+rVV10": {"on_each_member's_sign": {"agree": 1, "disagree": 1}, "on_each_pair's_order": {"agree": 1, "disagree": 0}, "mean_difference": -0.143, "mean_absolute_difference_as_percent_of_the_mean_size": 124.9, "mean_absolute_difference_in_changes_between_members_as_percent_of_their_mean_size": 12.2}, "LDA against r²SCAN+rVV10": {"on_each_member's_sign": {"agree": 1, "disagree": 1}, "on_each_pair's_order": {"agree": 1, "disagree": 0}, "mean_difference": -0.218, "mean_absolute_difference_as_percent_of_the_mean_size": 190.8, "mean_absolute_difference_in_changes_between_members_as_percent_of_their_mean_size": 27.5}, "one-shot HSE06 against r²SCAN+rVV10": {"on_each_member's_sign": {"agree": 1, "disagree": 1}, "on_each_pair's_order": {"agree": 1, "disagree": 0}, "mean_difference": -0.101, "mean_absolute_difference_as_percent_of_the_mean_size": 88.6, "mean_absolute_difference_in_changes_between_members_as_percent_of_their_mean_size": 7.4}}}, {"quantity": "the film's energy over the compound's usual crystal, against free HF at 0 K, in meV per cation", "methods_and_checks": ["Single points, in VASP unless another code is named, on r²SCAN+rVV10 structures that the learned potential PET-MAD searched, at 0 K with static nuclei. One-shot HSE06 is HSE06's energy and levels on r²SCAN+rVV10's orbitals, without self-consistency. It hasn't been checked against measurements. A search with twice the effort, from another seed, found a lower form, by over 0.02 J/m², in 3 of 34 films with an ending or moved ions that keep their phase. The largest gain was 0.09 J/m², or 8% of their mean surface energy. The records give the forms so found, but a film with no such start may have missed as much."], "members": [{"member": "TiO2", "r²SCAN+rVV10": -54.1, "r²SCAN": -90.9, "PBEsol": -90.4, "LDA": -106.7, "one-shot HSE06": -85.0}, {"member": "GeO2", "r²SCAN+rVV10": 9.9, "r²SCAN": -27.5, "PBEsol": -31.5, "LDA": -56.2, "one-shot HSE06": -14.7}], "agreement": {"margin": 3.0, "all methods": {"on_each_member's_sign": {"agree": 1, "disagree": 1}, "on_each_pair's_order": {"agree": 1, "disagree": 0}}, "r²SCAN against r²SCAN+rVV10": {"on_each_member's_sign": {"agree": 1, "disagree": 1}, "on_each_pair's_order": {"agree": 1, "disagree": 0}, "mean_difference": -37.1, "mean_absolute_difference_as_percent_of_the_mean_size": 115.9, "mean_absolute_difference_in_changes_between_members_as_percent_of_their_mean_size": 0.9}, "PBEsol against r²SCAN+rVV10": {"on_each_member's_sign": {"agree": 1, "disagree": 1}, "on_each_pair's_order": {"agree": 1, "disagree": 0}, "mean_difference": -38.9, "mean_absolute_difference_as_percent_of_the_mean_size": 121.4, "mean_absolute_difference_in_changes_between_members_as_percent_of_their_mean_size": 8.0}, "LDA against r²SCAN+rVV10": {"on_each_member's_sign": {"agree": 1, "disagree": 1}, "on_each_pair's_order": {"agree": 1, "disagree": 0}, "mean_difference": -59.4, "mean_absolute_difference_as_percent_of_the_mean_size": 185.5, "mean_absolute_difference_in_changes_between_members_as_percent_of_their_mean_size": 21.1}, "one-shot HSE06 against r²SCAN+rVV10": {"on_each_member's_sign": {"agree": 1, "disagree": 1}, "on_each_pair's_order": {"agree": 1, "disagree": 0}, "mean_difference": -27.8, "mean_absolute_difference_as_percent_of_the_mean_size": 86.7, "mean_absolute_difference_in_changes_between_members_as_percent_of_their_mean_size": 9.8}}}, {"quantity": "the film's gap, in eV", "methods_and_checks": ["Single points, in VASP unless another code is named, on r²SCAN+rVV10 structures that the learned potential PET-MAD searched, at 0 K with static nuclei. One-shot HSE06 is HSE06's energy and levels on r²SCAN+rVV10's orbitals, without self-consistency. The crystals' ionisation energies in HSE06, one-shot or self-consistent, against 9 from photoemission on oxides and GaN: 7% off on average (our mark is 10%), and 3 are too large in size; the changes between them are 71% off (mark 50%), and 24 of 27 go the right way. This missed our marks. A search with twice the effort, from another seed, found a lower form, by over 0.02 J/m², in 3 of 34 films with an ending or moved ions that keep their phase. The largest gain was 0.09 J/m², or 8% of their mean surface energy. The records give the forms so found, but a film with no such start may have missed as much. With hydrogen on the faces, the levels depend on which of several nearly tied arrangements is lowest. In 33 of our first 94 watered films with several forms, those within 0.1 eV of each other differed by over 0.5 eV in the vacuum's step, and by up to 1.9 eV, or 30% of an ionisation energy. One-shot gaps are wider than self-consistent ones by 10% in TiO2, 32% in CeO2, and within 5% of them in our other compounds that had both."], "members": [{"member": "TiO2", "r²SCAN+rVV10": 2.47, "one-shot HSE06": 4.07}, {"member": "GeO2", "r²SCAN+rVV10": 2.86, "one-shot HSE06": 4.08}], "agreement": {"margin": 0.05, "one-shot HSE06 against r²SCAN+rVV10": {"on_each_member's_sign": {"agree": 2, "disagree": 0}, "on_each_pair's_order": {"agree": 0, "disagree": 0, "too_close_to_tell": 1}, "mean_difference": 1.41, "mean_absolute_difference_as_percent_of_the_mean_size": 52.9, "mean_absolute_difference_in_changes_between_members_as_percent_of_their_mean_size": 97.4}}}, {"quantity": "the crystal's ionisation energy through the film's faces, as their mean, in eV", "methods_and_checks": ["Single points, in VASP unless another code is named, on r²SCAN+rVV10 structures that the learned potential PET-MAD searched, at 0 K with static nuclei. One-shot HSE06 is HSE06's energy and levels on r²SCAN+rVV10's orbitals, without self-consistency. The crystals' ionisation energies in HSE06, one-shot or self-consistent, against 9 from photoemission on oxides and GaN: 7% off on average (our mark is 10%), and 3 are too large in size; the changes between them are 71% off (mark 50%), and 24 of 27 go the right way. This missed our marks. A search with twice the effort, from another seed, found a lower form, by over 0.02 J/m², in 3 of 34 films with an ending or moved ions that keep their phase. The largest gain was 0.09 J/m², or 8% of their mean surface energy. The records give the forms so found, but a film with no such start may have missed as much. With hydrogen on the faces, the levels depend on which of several nearly tied arrangements is lowest. In 33 of our first 94 watered films with several forms, those within 0.1 eV of each other differed by over 0.5 eV in the vacuum's step, and by up to 1.9 eV, or 30% of an ionisation energy. One-shot gaps are wider than self-consistent ones by 10% in TiO2, 32% in CeO2, and within 5% of them in our other compounds that had both."], "members": [{"member": "TiO2", "r²SCAN+rVV10": 7.63, "one-shot HSE06": 8.31}, {"member": "GeO2", "r²SCAN+rVV10": 8.18, "one-shot HSE06": 9.08}], "agreement": {"margin": 0.05, "one-shot HSE06 against r²SCAN+rVV10": {"on_each_member's_sign": {"agree": 2, "disagree": 0}, "on_each_pair's_order": {"agree": 1, "disagree": 0}, "mean_difference": 0.79, "mean_absolute_difference_as_percent_of_the_mean_size": 10.0, "mean_absolute_difference_in_changes_between_members_as_percent_of_their_mean_size": 40.0}}}, {"quantity": "the energy of the change from the bare film, against free HF at 0 K, in eV for each (HF taken up)", "methods_and_checks": ["Single points, in VASP unless another code is named, on r²SCAN+rVV10 structures that the learned potential PET-MAD searched, at 0 K with static nuclei. One-shot HSE06 is HSE06's energy and levels on r²SCAN+rVV10's orbitals, without self-consistency. It hasn't been checked against measurements. A search with twice the effort, from another seed, found a lower form, by over 0.02 J/m², in 3 of 34 films with an ending or moved ions that keep their phase. The largest gain was 0.09 J/m², or 8% of their mean surface energy. The records give the forms so found, but a film with no such start may have missed as much."], "members": [{"member": "TiO2", "r²SCAN+rVV10": -1.526, "r²SCAN": -1.399, "PBEsol": -1.277, "LDA": -1.634, "one-shot HSE06": -1.186}, {"member": "GeO2", "r²SCAN+rVV10": -1.514, "r²SCAN": -1.368, "PBEsol": -1.216, "LDA": -1.668, "one-shot HSE06": -1.157}], "agreement": {"margin": 0.03, "all methods": {"on_each_member's_sign": {"agree": 2, "disagree": 0}, "on_each_pair's_order": {"agree": 0, "disagree": 1}}, "r²SCAN against r²SCAN+rVV10": {"on_each_member's_sign": {"agree": 2, "disagree": 0}, "on_each_pair's_order": {"agree": 0, "disagree": 0, "too_close_to_tell": 1}, "mean_difference": 0.136, "mean_absolute_difference_as_percent_of_the_mean_size": 9.0, "mean_absolute_difference_in_changes_between_members_as_percent_of_their_mean_size": null}, "PBEsol against r²SCAN+rVV10": {"on_each_member's_sign": {"agree": 2, "disagree": 0}, "on_each_pair's_order": {"agree": 0, "disagree": 0, "too_close_to_tell": 1}, "mean_difference": 0.274, "mean_absolute_difference_as_percent_of_the_mean_size": 18.0, "mean_absolute_difference_in_changes_between_members_as_percent_of_their_mean_size": null}, "LDA against r²SCAN+rVV10": {"on_each_member's_sign": {"agree": 2, "disagree": 0}, "on_each_pair's_order": {"agree": 0, "disagree": 0, "too_close_to_tell": 1}, "mean_difference": -0.131, "mean_absolute_difference_as_percent_of_the_mean_size": 8.6, "mean_absolute_difference_in_changes_between_members_as_percent_of_their_mean_size": null}, "one-shot HSE06 against r²SCAN+rVV10": {"on_each_member's_sign": {"agree": 2, "disagree": 0}, "on_each_pair's_order": {"agree": 0, "disagree": 0, "too_close_to_tell": 1}, "mean_difference": 0.349, "mean_absolute_difference_as_percent_of_the_mean_size": 22.9, "mean_absolute_difference_in_changes_between_members_as_percent_of_their_mean_size": null}}}, {"quantity": "the mean surface stress, in N/m", "methods_and_checks": ["Single points, in VASP unless another code is named, on r²SCAN+rVV10 structures that the learned potential PET-MAD searched, at 0 K with static nuclei. One-shot HSE06 is HSE06's energy and levels on r²SCAN+rVV10's orbitals, without self-consistency. It hasn't been checked against measurements. A search with twice the effort, from another seed, found a lower form, by over 0.02 J/m², in 3 of 34 films with an ending or moved ions that keep their phase. The largest gain was 0.09 J/m², or 8% of their mean surface energy. The records give the forms so found, but a film with no such start may have missed as much."], "members": [{"member": "TiO2", "r²SCAN+rVV10": -0.24}, {"member": "GeO2", "r²SCAN+rVV10": -0.15}]}]}